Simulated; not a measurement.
{"formula": "TlCuPuSe2S", "space_group": "P2_1/m", "property": "band gap", "method": {"name": "HSE06, without phonons or spin–orbit coupling", "program": "dft", "known_error": "In our tests HSE06 gave no result for about one crystal in 500."}, "notes": ["The remaining notes are on the crystal's structure and ground state.", "A partly filled 5f shell has several states in r²SCAN, and a calculation can end in one that is up to 0.1 eV per atom above the lowest, with another gap and another ranking of the magnetic orders.", "r²SCAN puts the filled 5f levels of plutonium too high and the empty ones too low, which can close a gap.", "r²SCAN+rVV10 can give a metal moments that are too large, or that the real one lacks, and can choose the wrong order."], "caution": "The crystal's structure or ground state is in some doubt; see the notes after the results.", "values": {"band_gap_eV": null}, "structure": {"cell": {"a": 8.829, "b": 3.982, "c": 9.274, "beta": 106.74}, "sites": [["Tl", "2e", 0.2932, 0.25, 0.2643], ["Cu", "2e", 0.423, 0.25, 0.9113], ["Pu", "2e", 0.8251, 0.25, 0.343], ["Se", "2e", 0.3973, 0.25, 0.6396], ["Se", "2e", 0.7096, 0.25, 0.028], ["S", "2e", 0.9579, 0.25, 0.6467]], "relaxed_in": "r²SCAN+rVV10", "starting_structure": "a calculated one from the Open Quantum Materials Database"}, "ground_state": {"method": "r²SCAN+rVV10", "program": "dft", "energy_above_hull_meV_per_atom": 40, "band_gap_eV": 0.0, "band_gap_with_spin_orbit_eV": 0.0, "magnetic_order": "antiferromagnetic"}, "notes_on_the_results": {"notes": ["HSE06 gave no result. The run of HSE06 didn't finish.", "The remaining notes are on the crystal's structure and ground state.", "The crystal's relaxation moved far from the starting structure.", "The ground state's moments on plutonium are the spins alone, without the orbital moments that spin–orbit coupling brings. The real moments on plutonium, and their order, may be quite different, or they may vanish.", "Spin–orbit coupling takes the ground state's density of states at the Fermi level from 0.34 to 0.44 per eV per atom."]}, "run_times": {"this_property": ["HSE06 single point with band energies, unfinished, 2 runs (24 atoms, 30 k-points, spin-polarised): 10 h (bands at 11 k-points) and 10 h (bands at 14 k-points) on 32 vCPUs (Intel Xeon).", "PBEsol+U single point, 2 runs (24 atoms, 6 k-points, spin-polarised): 45 s to 13 min each on 4 vCPUs (Intel Xeon).", "PBEsol+U search for the lowest filling of the orbitals (24 atoms, 6 k-points, spin-polarised, light settings): 6.4 min on 4 vCPUs (Intel Xeon).", "HSE06 single point with band energies (24 atoms, 30 k-points, bands at 11 k-points, spin-polarised): 9.3 h on 32 vCPUs (Intel Xeon).", "Together these used 938 vCPU-hours."]}}